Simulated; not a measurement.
{"material": "amorphous SiO₂/largely crystalline HfO₂ with an oxide layer of 50% Ag and 50% Tl", "family": "dipole layers between amorphous silica and largely crystalline hafnia", "design": {"dopant": "Ag", "codopant": "Tl", "share": 50}, "added_cations_1e14_per_cm2": {"Ag": 3.63, "Tl": 3.63}, "method": "Learned potentials made this structure. NEP89 quenched the two films, and PET-MAD relaxed them, and then, with every mass set to 25 u, melted the middle of the stack at 5000 K, held it at 3200 K for 4.5 ps, cooled it to 1400 K in 9 ps and then to 100 K, and relaxed it. r²SCAN at 500 eV (PAW, Γ point, dipole correction) then relaxed it for up to 12 steps, towards 0.12 eV/Å. Atoms tagged 0 stayed where the potentials put them, and those tagged 2 moved as one body. The undoped stacks' and crystalline oxides' values were calculated beforehand in the DFT code, with the same PAW files. A threshold shift is the vacuum step of a blank, which is the same stack with a layer of HfO₂, less this stack's.", "check_against_measurements": "This method missed its check: for six elements, differences between mean shifts were 0.32 V off, where 0.25 was allowed and predicting no change gives 0.44. That supports a large change's direction, and not its size. The other quantities are unchecked. No measured shift was compared for Ag. No measured shift was compared for Tl.", "limits": "There is no silicon channel, gate metal or fixed charge, and the layer was put at the interface by hand. The potentials have no explicit long-range electrostatics. PET-MAD's energies favour large dipoles more than r²SCAN's do, so it probably exaggerates differences between layers. The slab's free faces can set its gap. The melt's height is fixed by an assumed volume for each oxide, which the added thickness mostly repeats.", "note": "This is one small glass. Its step scatters from glass to glass by 0.6 to 1.2 V, depending on the layer, so only the mean of many is a prediction. A state's shares are as the DFT code divides it among the atoms, and another division would give other shares.", "zero_of_the_shifts": "The blank only adds HfO₂ to HfO₂, which should shift nothing, yet its vacuum step lies 0.26 ± 0.05 V from that of the stack with no layer, for an unknown cause. So the zero of these shifts is unsure by about that much, and those from the blank were mostly more negative than the measured ones.", "threshold_shift_of_all_cells_V": {"mean": -0.949, "standard_error": 0.081, "cells": 123, "mean_from_the_stack_with_no_layer": -0.672}, "r2SCAN": {"vacuum_step_hafnia_less_silica_eV": 0.1, "slab_gap_eV": 2.448, "highest_filled_state_shares": {"Si": 0.03, "O": 0.37, "Hf": 0.0, "Tl": 0.01, "Ag": 0.59}, "lowest_empty_state_shares": {"Si": 0.17, "O": 0.49, "Hf": 0.01, "Tl": 0.14, "Ag": 0.19}, "threshold_shift_V": -2.502, "largest_force_left_eV_per_angstrom": 0.798, "dopants": {"Ag": {"effective_coordination_number": 2.92, "oxygen_bond_angstrom": 2.31, "share_of_its_oxygens_on_Si": 0.67, "share_of_its_oxygens_on_Hf": 0.56}, "Tl": {"effective_coordination_number": 4.59, "oxygen_bond_angstrom": 2.762, "share_of_its_oxygens_on_Si": 0.53, "share_of_its_oxygens_on_Hf": 0.71}}, "Si_O_Si_bridges": 42, "oxygens_on_one_Si": 11, "O_O_bonds": 0}, "structure_from_the_learned_potentials": {"cell_angstrom": [10.5, 10.5, 29.0], "elements": "Si O O O O O Si Si Si O O Si O O O O Si O Si O O Si Si O O O Si O O Si O O Si Si O Si O Si O O Si Si Si O O O O O Si O O O O O O O O O Si O O O Si O Si O Si O O O Si O Hf Hf Hf O O O O O O O O O O O O Hf Hf Hf O O Hf Hf Hf O Hf Hf O Hf Hf O O O O O Hf O O O Hf Hf O Hf O O O Hf O Hf O O O O O O O O Hf O O O O O O Hf Hf Hf O Hf O O O O Tl Ag O O Tl O Tl Tl Ag Ag O Ag", "tags": "111000101110100101011000000101000111100011001001010100101011011010010101222211222112211111121122212121211122111121112212211112222212212122211122111111111111", "positions_angstrom": [[7.178, 2.231, 11.652], [7.308, 3.824, 11.353], [4.064, 0.508, 9.503], [1.648, 9.165, 5.684], [3.771, 7.743, 5.306], [7.476, 1.032, 5.947], [8.645, 1.036, 14.018], [8.667, 5.42, 8.36], [5.745, 0.614, 18.884], [9.664, 0.533, 12.772], [3.321, 2.76, 10.789], [5.131, 8.196, 6.093], [8.825, 9.1, 11.061], [7.151, 5.95, 8.24], [3.136, 3.356, 7.249], [6.792, 8.813, 12.661], [9.757, 3.975, 6.338], [8.193, 1.292, 10.762], [4.71, 3.02, 7.221], [7.673, 6.64, 11.47], [1.853, 4.35, 9.393], [0.182, 9.459, 6.3], [2.316, 7.725, 6.002], [6.136, 0.165, 7.969], [9.752, 8.157, 5.962], [8.655, 4.036, 7.526], [6.038, 0.501, 6.409], [3.329, 5.407, 11.234], [9.465, 2.635, 5.532], [2.368, 4.097, 10.954], [4.958, 1.707, 6.283], [1.26, 6.576, 5.583], [10.224, 6.617, 6.148], [8.328, 5.117, 11.412], [1.177, 8.672, 14.911], [4.529, 2.021, 10.085], [9.155, 7.866, 13.366], [5.891, 5.716, 7.251], [1.317, 1.88, 8.551], [0.708, 3.971, 7.055], [5.241, 9.999, 9.112], [3.278, 7.012, 11.39], [0.189, 0.71, 8.71], [9.818, 6.382, 7.719], [4.498, 10.149, 12.568], [0.458, 9.828, 7.876], [9.933, 0.17, 5.584], [5.72, 1.795, 11.116], [9.016, 1.282, 6.3], [2.425, 4.871, 20.196], [6.062, 6.858, 6.077], [0.042, 0.309, 10.249], [9.345, 1.273, 7.921], [4.539, 5.926, 8.143], [3.507, 7.73, 9.896], [2.402, 7.455, 7.612], [7.372, 1.755, 13.191], [9.585, 5.311, 5.409], [9.261, 0.179, 11.256], [1.26, 3.872, 12.025], [4.741, 8.423, 7.664], [9.047, 5.18, 9.915], [8.123, 8.047, 12.166], [5.104, 2.772, 8.766], [5.331, 8.967, 11.989], [5.697, 9.625, 5.586], [1.774, 3.389, 8.12], [9.185, 4.927, 12.743], [5.662, 4.224, 6.651], [5.132, 1.462, 17.654], [3.788, 7.325, 8.419], [5.772, 9.131, 10.303], [4.397, 4.541, 23.254], [7.898, 9.793, 23.272], [6.147, 1.876, 22.158], [7.897, 0.761, 21.88], [2.559, 7.673, 20.072], [10.282, 10.011, 16.68], [6.149, 8.499, 23.642], [4.398, 3.288, 21.669], [7.901, 8.543, 21.687], [4.525, 6.043, 18.612], [9.286, 2.142, 14.964], [6.145, 5.688, 23.687], [6.144, 0.442, 23.694], [8.267, 1.972, 17.878], [2.725, 2.152, 20.048], [1.924, 9.229, 16.696], [4.26, 8.132, 19.24], [6.57, 5.821, 18.207], [6.177, 7.53, 19.968], [4.397, 0.76, 21.872], [9.718, 8.669, 15.173], [9.816, 6.352, 17.96], [4.397, 9.795, 23.269], [0.897, 0.762, 21.873], [0.897, 4.542, 23.26], [7.881, 3.12, 19.471], [4.4, 8.54, 21.686], [3.064, 1.347, 18.083], [7.896, 4.54, 23.258], [0.83, 7.758, 17.89], [2.647, 0.445, 23.69], [1.717, 10.197, 18.629], [9.768, 2.361, 19.987], [6.614, 5.162, 16.407], [2.649, 7.131, 22.167], [9.644, 3.249, 23.633], [0.56, 4.862, 18.156], [3.611, 8.341, 17.364], [4.098, 4.14, 19.642], [0.823, 8.727, 19.635], [9.65, 8.501, 23.643], [7.938, 8.641, 19.56], [9.557, 6.885, 16.033], [1.898, 7.654, 11.871], [7.898, 6.016, 21.874], [9.646, 1.879, 22.162], [1.009, 2.099, 17.936], [9.649, 7.132, 22.168], [2.649, 5.689, 23.687], [4.396, 10.252, 19.277], [7.901, 7.406, 18.008], [9.592, 9.954, 19.49], [6.167, 4.276, 19.502], [2.648, 3.249, 23.625], [0.893, 3.289, 21.676], [9.648, 0.444, 23.694], [2.647, 1.878, 22.156], [7.897, 3.289, 21.672], [6.896, 10.021, 18.602], [9.647, 5.689, 23.688], [0.899, 6.014, 21.873], [2.808, 0.452, 16.288], [0.898, 8.539, 21.686], [9.936, 0.906, 18.071], [0.897, 9.796, 23.268], [6.148, 7.131, 22.166], [6.146, 3.247, 23.627], [1.119, 3.492, 19.496], [6.3, 1.696, 20.005], [8.438, 4.902, 18.688], [4.399, 6.014, 21.869], [2.647, 8.501, 23.64], [2.918, 5.565, 16.638], [0.478, 7.998, 10.125], [8.294, 10.162, 14.778], [4.608, 7.512, 12.151], [0.582, 3.728, 14.459], [9.687, 7.35, 19.958], [5.454, 0.012, 15.346], [2.176, 0.021, 13.092], [7.689, 3.297, 16.016], [8.115, 5.596, 14.673], [3.301, 3.42, 17.979], [0.44, 6.189, 12.466]]}, "structure_after_r2SCAN": {"cell_angstrom": [10.5, 10.5, 29.0], "elements": "Si O O O O O Si Si Si O O Si O O O O Si O Si O O Si Si O O O Si O O Si O O Si Si O Si O Si O O Si Si Si O O O O O Si O O O O O O O O O Si O O O Si O Si O Si O O O Si O Hf Hf Hf O O O O O O O O O O O O Hf Hf Hf O O Hf Hf Hf O Hf Hf O Hf Hf O O O O O Hf O O O Hf Hf O Hf O O O Hf O Hf O O O O O O O O Hf O O O O O O Hf Hf Hf O Hf O O O O Tl Ag O O Tl O Tl Tl Ag Ag O Ag", "tags": "111000101110100101011000000101000111100011001001010100101011011010010101222211222112211111121122212121211122111121112212211112222212212122211122111111111111", "positions_angstrom": [[7.117, 2.501, 11.643], [7.078, 4.084, 11.31], [4.113, 0.468, 9.522], [1.648, 9.165, 5.684], [3.771, 7.743, 5.306], [7.476, 1.032, 5.947], [8.617, 1.208, 13.987], [8.667, 5.42, 8.36], [5.701, 1.044, 18.244], [9.6, 0.725, 12.705], [3.226, 2.612, 10.684], [5.131, 8.196, 6.093], [8.514, 9.498, 10.814], [7.151, 5.95, 8.24], [3.136, 3.356, 7.249], [6.765, 8.819, 12.622], [9.757, 3.975, 6.338], [8.196, 1.679, 10.732], [4.71, 3.02, 7.221], [7.741, 6.852, 11.202], [1.817, 4.326, 9.413], [0.182, 9.459, 6.3], [2.316, 7.725, 6.002], [6.136, 0.165, 7.969], [9.752, 8.157, 5.962], [8.655, 4.036, 7.526], [6.038, 0.501, 6.409], [3.542, 5.214, 11.091], [9.465, 2.635, 5.532], [2.408, 4.044, 10.94], [4.958, 1.707, 6.283], [1.26, 6.576, 5.583], [10.224, 6.617, 6.148], [8.244, 5.281, 11.344], [1.118, 8.883, 14.373], [4.542, 1.994, 10.067], [9.37, 8.188, 12.879], [5.891, 5.716, 7.251], [1.317, 1.88, 8.551], [0.708, 3.971, 7.055], [5.268, 9.959, 9.094], [3.408, 6.792, 11.386], [0.189, 0.71, 8.71], [9.818, 6.382, 7.719], [4.367, 9.935, 12.39], [0.458, 9.828, 7.876], [9.933, 0.17, 5.584], [5.688, 1.884, 11.183], [9.016, 1.282, 6.3], [2.256, 5.26, 19.507], [6.062, 6.858, 6.077], [0.02, 0.45, 10.282], [9.345, 1.273, 7.921], [4.539, 5.926, 8.143], [3.446, 7.619, 9.924], [2.402, 7.455, 7.612], [7.393, 2.058, 13.2], [9.585, 5.311, 5.409], [9.145, 0.453, 11.171], [1.433, 3.864, 12.139], [4.741, 8.423, 7.664], [9.028, 5.133, 9.908], [8.119, 8.278, 11.872], [5.104, 2.772, 8.766], [5.324, 8.81, 11.891], [5.697, 9.625, 5.586], [1.774, 3.389, 8.12], [8.955, 5.065, 12.755], [5.662, 4.224, 6.651], [5.119, 1.817, 16.942], [3.788, 7.325, 8.419], [5.772, 9.007, 10.221], [4.287, 4.993, 22.623], [7.787, 10.245, 22.641], [6.036, 2.328, 21.526], [7.787, 1.213, 21.249], [2.455, 8.095, 19.452], [10.332, 10.276, 16.106], [6.038, 8.951, 23.01], [4.288, 3.74, 21.038], [7.79, 8.994, 21.056], [4.407, 6.491, 18.056], [9.348, 2.119, 15.08], [6.034, 6.14, 23.056], [6.033, 0.894, 23.062], [7.99, 2.449, 17.301], [2.589, 2.554, 19.403], [1.916, 9.568, 16.088], [4.154, 8.56, 18.648], [6.483, 6.346, 17.733], [6.105, 7.955, 19.303], [4.287, 1.212, 21.241], [9.685, 8.844, 14.786], [9.782, 6.695, 17.407], [4.286, 10.247, 22.638], [0.786, 1.214, 21.242], [0.786, 4.994, 22.629], [7.751, 3.587, 18.87], [4.289, 8.992, 21.055], [2.993, 1.717, 17.464], [7.785, 4.992, 22.627], [0.78, 8.126, 17.293], [2.536, 0.897, 23.059], [1.805, 10.523, 18.009], [9.637, 2.814, 19.324], [6.135, 5.694, 15.93], [2.538, 7.583, 21.536], [9.533, 3.701, 23.002], [0.372, 5.088, 17.467], [3.638, 8.716, 16.72], [3.966, 4.598, 19.001], [0.728, 9.196, 18.989], [9.54, 8.953, 23.012], [7.905, 9.1, 18.923], [9.55, 7.006, 15.48], [2.122, 7.198, 12.19], [7.787, 6.468, 21.243], [9.536, 2.331, 21.53], [0.905, 2.417, 17.288], [9.538, 7.584, 21.537], [2.538, 6.141, 23.056], [4.346, 10.705, 18.625], [7.882, 7.868, 17.361], [9.515, 10.418, 18.682], [6.055, 4.76, 18.968], [2.538, 3.701, 22.994], [0.782, 3.741, 21.044], [9.538, 0.896, 23.063], [2.537, 2.33, 21.525], [7.786, 3.741, 21.041], [6.831, 10.446, 17.969], [9.536, 6.141, 23.056], [0.788, 6.466, 21.242], [2.715, 0.843, 15.641], [0.787, 8.991, 21.055], [9.676, 1.397, 17.159], [0.787, 10.248, 22.637], [6.037, 7.583, 21.535], [6.035, 3.699, 22.996], [0.987, 3.835, 18.886], [6.146, 2.155, 19.366], [8.289, 5.346, 18.044], [4.288, 6.466, 21.238], [2.537, 8.953, 23.009], [3.684, 5.954, 15.594], [0.956, 9.009, 11.875], [8.147, 10.298, 14.594], [4.802, 7.291, 12.033], [0.736, 3.803, 15.111], [9.594, 7.795, 19.358], [5.439, -0.264, 14.966], [2.336, 0.998, 12.911], [6.39, 3.19, 15.678], [7.549, 5.381, 14.348], [3.326, 3.772, 17.312], [0.547, 5.874, 13.146]]}, "run_times": ["melt and quench of 2 cells with the learned potential PET-MAD, 64 runs (156 atoms): 1,989 to 6,281 s each on 4 vCPUs (AMD EPYC, Intel Xeon).", "r²SCAN relaxation, 124 runs (156 atoms): 122 to 889 s each on 16 vCPUs (AMD EPYC, Intel Xeon).", "HSE06 single point, 4 runs (156 atoms): 450 to 810 s each on 16 vCPUs (AMD EPYC, Intel Xeon)."]}